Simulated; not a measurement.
{"formula": "Cu2CoGaO4", "space_group": "P-3m1", "property": "band gap", "method": {"name": "HSE06, without phonons or spin–orbit coupling, but for the values that name the coupling", "program": "dft", "known_error": "In our tests on eight compounds of Cr, Fe, Co or Ni without moments, HSE06's gap was always wider than the measured one, by 0.5 to 2.3 eV, about as much as it lay above plain r²SCAN's."}, "notes": ["If this gap lies between the filled and the empty d levels of Co, HSE06 may overstate it, since in pyrite it sets such levels over 1 eV farther apart than GW does (Zhang and Jiang, 2021, Front. Chem. 9, 747972).", "HSE06's band edges were sought on its k-mesh, at points where the ground state's bands lie at or near their edges, and where its own levels pointed to a narrower gap. So a place that symmetry doesn't fix is usually taken from those bands, and is only rough.", "Coordinates of k are in the reciprocal axes of the conventional cell.", "The remaining notes are on the crystal's structure and ground state.", "r²SCAN binds monovalent Cu in oxides too weakly against divalent Cu and the metal, by about 0.1 eV for each Cu atom in our test against measurement. So it makes Cu₂O unstable against CuO and Cu, though the real one is stable."], "values": {"band_gap_eV": 2.55, "gap_type": "indirect", "valence_top_at": "near k = (0.3, 0.31, 0)", "conduction_bottom_at": "near k = (0.33, 0, 0.44)", "least_direct_gap_eV": 3.13, "least_direct_gap_at": "near k = (0.29, 0.29, 0)", "band_gap_with_spin_orbit_eV": 2.54}, "structure": {"cell": {"a": 2.904, "c": 11.331}, "sites": [["Cu", "2d", "1/3", "2/3", 0.2452], ["Co", "1a", 0, 0, 0], ["Ga", "1b", 0, 0, 0.5], ["O", "2d", "1/3", "2/3", 0.0841], ["O", "2d", "1/3", "2/3", 0.4091]], "relaxed_in": "r²SCAN+U (U = 2.3 eV on Co)", "starting_structure": "a calculated one from the Open Quantum Materials Database"}, "ground_state": {"method": "r²SCAN+U", "program": "dft", "energy_above_hull_meV_per_atom": 21, "band_gap_eV": 1.46, "magnetic_order": "none"}, "notes_on_the_results": {"notes": ["The gap with spin–orbit coupling is HSE06's, less the 0.01 eV that the coupling takes from the gap in r²SCAN on this structure."]}, "run_times": {"this_property": ["HSE06 single point with band energies (8 atoms, 225 k-points, bands at 8 k-points): 17 s on 16 vCPUs (Intel Xeon).", "r²SCAN single point, 2 runs (8 atoms): 8 s (128 k-points) and 12 s (676 k-points) on 4 vCPUs (Intel Xeon).", "r²SCAN single point with band energies, 3 runs (8 atoms, 128 k-points): from 4 s (bands at 15 k-points) to 10 s (bands at 95 k-points) on 4 vCPUs (Intel Xeon), summing to 23 s.", "r²SCAN+SOC single point with band energies (8 atoms, 128 k-points, with a search for the band edges over many further k-points): 6 s on 16 vCPUs (Intel Xeon).", "Together these used 9.0 vCPU-minutes.", "Of these, the runs added for a hybrid functional (methods run: HSE06) used 4.5 vCPU-minutes.", "Of these, the runs added for a study of the band edges with spin–orbit coupling (methods run: r²SCAN, r²SCAN+SOC) used 4.5 vCPU-minutes.", "A calculation may also rest on runs that weren't added for it."]}}